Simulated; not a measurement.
{"formula": "C24H24Cl6Sb", "space_group": "P-1", "property": "Bader charges", "method": {"name": "r²SCAN+rVV10, with Bader's analysis of the density", "program": "our DFT code", "known_error": "In our tests on over 100 crystals, our DFT code's and VASP's mean charges of an element differed by 0.01 e in the median, and by about 0.3 e at most, in perchlorates, where our DFT code's match a calculation with all the electrons."}, "notes": ["Sites are numbered by element in the order of the structure's list, and are given only where an element's atoms differ by 0.05 e or more.", "A Bader charge is not an oxidation state: in a salt it's usually smaller, and in an alloy it also counts how the atoms share the space.", "Our own script averages the atoms' charges, and gives any maximum of the density on a bond between two like atoms of a non-metal or metalloid to those atoms.", "Electrons between the atoms, as in an electride, count as an atom's unless the density has a maximum there.", "The values leave out spin–orbit coupling."], "structure": {"cell": {"a": 6.679, "b": 9.69, "c": 10.132, "alpha": 86.68, "beta": 73.48, "gamma": 73.71}, "sites": [["C", "2i", 0.0214, 0.4283, 0.5252], ["C", "2i", 0.0313, 0.5922, 0.331], ["C", "2i", 0.1156, 0.3097, 0.4306], ["C", "2i", 0.1196, 0.4755, 0.2407], ["C", "2i", 0.1609, 0.336, 0.2897], ["C", "2i", 0.1648, 0.1585, 0.4787], ["C", "2i", 0.3756, 0.7689, 0.5399], ["C", "2i", 0.3858, 0.6533, 0.6271], ["C", "2i", 0.4087, 0.4098, 0.8151], ["C", "2i", 0.4436, 0.7467, 0.3975], ["C", "2i", 0.4656, 0.5114, 0.5732], ["C", "2i", 0.4784, 0.3911, 0.6616], ["Sb", "1a", 0, 0, 0], ["H", "2i", -0.0031, 0.3001, 0.7091], ["H", "2i", 0.0158, 0.1248, 0.5174], ["H", "2i", 0.1585, 0.4922, 0.1306], ["H", "2i", 0.23, 0.2455, 0.2174], ["H", "2i", 0.2399, 0.1462, 0.5628], ["H", "2i", 0.2732, 0.0859, 0.394], ["H", "2i", 0.2337, 0.4594, 0.8524], ["H", "2i", 0.3145, 0.8771, 0.5838], ["H", "2i", 0.3315, 0.673, 0.7374], ["H", "2i", 0.4371, 0.8377, 0.3298], ["H", "2i", 0.4464, 0.3061, 0.864], ["H", "2i", 0.488, 0.48, 0.8488], ["Cl", "2i", 0.0376, 0.747, 0.9927], ["Cl", "2i", 0.1125, 0.9716, 0.2055], ["Cl", "2i", 0.3678, 0.9612, 0.8647]], "relaxed_in": "r²SCAN+rVV10", "starting_structure": "a measured one from the Crystallography Open Database"}, "values": {"mean_charges_e": {"C": -0.02, "Sb": 2.38, "H": 0.06, "Cl": -0.54}, "charges_of_unlike_sites_e": {"H1": 0.09, "H2": 0.05, "H3": 0.06, "H4": 0.09, "H5": 0.04, "H6": 0.03, "H7": 0.04, "H8": 0.07, "H9": 0.09, "H10": 0.07, "H11": 0.05, "H12": 0.04}, "mean_basin_volumes_Å3": {"C": 10.0, "Sb": 12.1, "H": 6.4, "Cl": 31.4}}, "ground_state": {"method": "r²SCAN+rVV10", "program": "our DFT code", "energy_above_hull_meV_per_atom": 93, "magnetic_order": "none"}, "notes_on_the_results": {"notes": ["The remaining notes are on the crystal's structure and ground state.", "The ground state's Fermi level lies about 0.8 eV above a gap of about 0.5 eV, with 3 electrons between them for every 55 atoms, and about 0.3 eV below a gap of about 0.6 eV, with 1 hole between them for every 55 atoms."]}, "run_times": {"this_property": ["Our DFT code, r²SCAN+rVV10 single point with Bader charges (55 atoms, 168 k-points): 77 s on 16 vCPUs (AMD EPYC)."]}}